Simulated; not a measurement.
{"material": "amorphous SiO₂/largely crystalline HfO₂ with an oxide layer of 75% Y and 25% B", "family": "dipole layers between amorphous silica and largely crystalline hafnia", "design": {"dopant": "Y", "codopant": "B", "share": 25}, "added_cations_1e14_per_cm2": {"B": 1.81, "Y": 5.44}, "method": "Learned potentials made this structure. NEP89 quenched the two films, and PET-MAD relaxed them, and then, with every mass set to 25 u, melted the middle of the stack at 5000 K, held it at 3200 K for 4.5 ps, cooled it to 1400 K in 9 ps and then to 100 K, and relaxed it. r²SCAN at 500 eV (PAW, Γ point, dipole correction) then relaxed it for up to 12 steps, towards 0.12 eV/Å. Atoms tagged 0 stayed where the potentials put them, and those tagged 2 moved as one body. The undoped stacks' and crystalline oxides' values were calculated beforehand in the DFT code, with the same PAW files. A threshold shift is the vacuum step of a blank, which is the same stack with a layer of HfO₂, less this stack's.", "check_against_measurements": "This method missed its check: for six elements, differences between mean shifts were 0.32 V off, where 0.25 was allowed and predicting no change gives 0.44. That supports a large change's direction, and not its size. The other quantities are unchecked. No measured shift was compared for B. Measured with Y alone, in other stacks: −0.14 V for 0.1 nm of its oxide, and −0.22 V for 0.7 nm (Zheng et al., IEEE Transactions on Electron Devices, 2022).", "limits": "There is no silicon channel, gate metal or fixed charge, and the layer was put at the interface by hand. The potentials have no explicit long-range electrostatics. PET-MAD's energies favour large dipoles more than r²SCAN's do, so it probably exaggerates differences between layers. The slab's free faces can set its gap. The melt's height is fixed by an assumed volume for each oxide, which the added thickness mostly repeats.", "note": "This is one small glass. Its step scatters from glass to glass by 0.6 to 1.2 V, depending on the layer, so only the mean of many is a prediction. A state's shares are as the DFT code divides it among the atoms, and another division would give other shares.", "zero_of_the_shifts": "The blank only adds HfO₂ to HfO₂, which should shift nothing, yet its vacuum step lies 0.26 ± 0.05 V from that of the stack with no layer, for an unknown cause. So the zero of these shifts is unsure by about that much, and those from the blank were mostly more negative than the measured ones.", "threshold_shift_of_all_cells_V": {"mean": -0.289, "standard_error": 0.069, "cells": 127, "mean_from_the_stack_with_no_layer": -0.021}, "r2SCAN": {"vacuum_step_hafnia_less_silica_eV": -2.13, "slab_gap_eV": 4.147, "highest_filled_state_shares": {"O": 0.94, "Si": 0.02, "Hf": 0.02, "Y": 0.02, "B": 0.0}, "lowest_empty_state_shares": {"O": 0.4, "Si": 0.0, "Hf": 0.6, "Y": 0.0, "B": 0.0}, "threshold_shift_V": 0.571, "largest_force_left_eV_per_angstrom": 0.088, "dopants": {"B": {"effective_coordination_number": 2.95, "oxygen_bond_angstrom": 1.373, "share_of_its_oxygens_on_Si": 0.33, "share_of_its_oxygens_on_Hf": 0.5}, "Y": {"effective_coordination_number": 5.8, "oxygen_bond_angstrom": 2.282, "share_of_its_oxygens_on_Si": 0.48, "share_of_its_oxygens_on_Hf": 0.61}}, "Si_O_Si_bridges": 43, "oxygens_on_one_Si": 12, "O_O_bonds": 0}, "structure_from_the_learned_potentials": {"cell_angstrom": [10.5, 10.5, 29.0], "elements": "O O Si O O O O Si Si O O Si O O O Si O O Si Si Si O O Si O O O Si O O Si Si O O O O O Si Si O O O Si Si O O Si O O Si O O O O O O O O O Si O Si Si O O O O Si Si O O Si O Hf O Hf O Hf Hf O O Hf Hf O O O O Hf O O O O O O O Hf O Hf O Hf O Hf O O Hf O O Hf O O O Hf O Hf O O O O O Hf O O O Hf O O O O Hf Hf O Hf Hf Hf O O O Hf O O O O O Hf O O Y O O Y O B Y O Y O O O Y O O B O Y", "tags": "01110100010100111001001000001100110001001010111011101010000110101111011111221112112122221122211211111212211122222222111112111212122112122221122211111111111111111111", "positions_angstrom": [[2.293, 9.936, 7.152], [6.958, 0.501, 10.688], [4.047, 0.126, 11.616], [2.303, 5.577, 10.673], [10.026, 10.475, 7.357], [9.841, 7.02, 11.993], [7.614, 9.796, 6.048], [3.198, 8.731, 6.557], [0.568, 2.601, 8.625], [3.02, 3.787, 13.237], [9.346, 1.275, 5.26], [4.818, 10.209, 16.346], [1.461, 1.271, 8.632], [9.196, 4.045, 5.391], [4.055, 1.538, 12.414], [7.004, 5.779, 9.584], [7.928, 8.626, 12.419], [6.15, 9.936, 8.204], [1.002, 10.329, 8.051], [6.862, 4.528, 12.31], [3.392, 6.002, 7.434], [3.493, 7.612, 7.71], [7.597, 6.033, 12.467], [0.441, 7.893, 5.757], [5.853, 1.203, 6.242], [0.282, 7.858, 7.399], [1.754, 5.787, 7.5], [6.083, 5.442, 6.699], [7.657, 7.201, 10.118], [4.472, 0.267, 10.069], [0.398, 6.431, 8.209], [9.341, 2.633, 6.181], [6.158, 5.07, 10.779], [3.738, 3.406, 10.673], [2.081, 8.043, 5.485], [0.166, 2.857, 7.083], [4.703, 9.292, 6.076], [2.898, 4.393, 9.726], [6.062, 10.117, 6.587], [10.09, 9.16, 5.176], [5.58, 3.576, 12.664], [6.029, 2.026, 8.703], [2.752, 5.099, 14.148], [9.2, 10.286, 5.952], [1.033, 9.449, 9.468], [1.569, 3.731, 9.126], [1.228, 9.243, 11.057], [9.614, 5.577, 7.613], [8.228, 3.584, 11.821], [4.096, 3.14, 12.218], [9.836, 2.678, 9.713], [6.267, 6.156, 8.142], [3.602, 6.385, 13.751], [4.55, 5.86, 6.232], [1.105, 8.37, 14.52], [10.116, 6.56, 5.245], [7.469, 5.895, 5.926], [5.995, 3.833, 6.703], [8.076, 2.392, 7.16], [5.971, 0.545, 9.429], [2.559, 9.981, 11.713], [9.087, 5.544, 6.037], [9.21, 3.927, 10.533], [3.85, 4.76, 8.403], [1.646, 7.706, 11.576], [10.44, 4.758, 11.341], [4.933, 9.668, 12.596], [0.836, 6.284, 11.098], [6.465, 2.39, 7.185], [8.293, 4.762, 9.505], [0.176, 6.736, 9.706], [8.21, 7.273, 11.631], [3.103, 1.776, 19.406], [9.787, 8.765, 18.453], [4.592, 0.54, 21.815], [8.084, 1.802, 23.394], [6.241, 4.904, 20.116], [9.963, 3.097, 17.681], [8.069, 5.504, 19.616], [6.33, 2.953, 23.822], [1.069, 9.74, 18.215], [9.864, 8.659, 13.594], [9.83, 4.387, 22.291], [2.866, 9.877, 20.148], [4.591, 5.789, 21.809], [9.837, 0.511, 23.768], [1.081, 0.545, 21.81], [4.586, 7.049, 23.391], [1.153, 1.892, 17.75], [1.116, 4.462, 17.952], [9.84, 8.202, 23.821], [8.087, 8.518, 22.007], [4.589, 8.516, 22.002], [6.359, 9.831, 20.234], [8.82, 10.272, 14.183], [4.585, 1.802, 23.394], [8.214, 4.263, 18.083], [4.411, 5.839, 19.707], [9.428, 8.858, 16.489], [7.49, 4.697, 16.068], [4.037, 5.132, 17.794], [1.082, 1.802, 23.392], [9.013, 1.759, 16.593], [1.081, 3.269, 22.001], [1.083, 7.052, 23.387], [5.091, 7.502, 18.764], [0.332, 7.047, 18.354], [8.235, 0.081, 16.039], [6.341, 0.511, 23.765], [4.584, 3.263, 21.999], [2.834, 5.76, 23.753], [9.837, 9.639, 22.294], [8.08, 5.795, 21.81], [2.833, 4.382, 22.288], [8.082, 3.268, 22.003], [1.076, 5.793, 21.807], [6.131, 3.226, 16.224], [2.862, 4.479, 20.126], [9.811, 9.893, 20.159], [1.186, 5.636, 19.609], [2.706, 6.986, 19.746], [2.834, 8.2, 23.819], [6.322, 9.51, 16.191], [7.958, 0.773, 19.744], [6.877, 6.493, 16.743], [6.335, 5.76, 23.767], [9.867, 4.795, 20.172], [6.334, 8.201, 23.824], [1.204, 0.758, 19.511], [6.34, 9.635, 22.296], [8.092, 0.544, 21.812], [4.731, 0.579, 19.756], [6.659, 8.129, 17.801], [6.333, 4.386, 22.293], [9.674, 1.905, 19.391], [9.832, 2.953, 23.821], [2.834, 0.51, 23.761], [8.086, 7.049, 23.395], [2.833, 2.951, 23.819], [9.301, 6.93, 14.556], [7.974, 9.991, 18.153], [1.086, 8.519, 21.997], [9.831, 5.761, 23.763], [2.837, 9.635, 22.294], [1.157, 5.393, 14.204], [8.159, 7.42, 19.015], [2.93, 3.108, 17.74], [3.708, 9.35, 15.62], [3.181, 4.644, 15.721], [2.906, 8.51, 18.243], [4.741, 1.344, 16.143], [3.339, 5.628, 16.71], [7.018, 0.07, 12.752], [2.699, 6.81, 16.675], [3.114, 8.431, 13.677], [4.59, 10.024, 17.969], [0.009, 9.703, 11.968], [6.294, 1.783, 19.398], [9.512, 5.027, 13.566], [6.76, 1.262, 14.9], [9.532, 4.528, 15.911], [5.924, 2.012, 15.696], [7.411, 4.417, 14.076], [0.404, 6.7, 15.98]]}, "structure_after_r2SCAN": {"cell_angstrom": [10.5, 10.5, 29.0], "elements": "O O Si O O O O Si Si O O Si O O O Si O O Si Si Si O O Si O O O Si O O Si Si O O O O O Si Si O O O Si Si O O Si O O Si O O O O O O O O O Si O Si Si O O O O Si Si O O Si O Hf O Hf O Hf Hf O O Hf Hf O O O O Hf O O O O O O O Hf O Hf O Hf O Hf O O Hf O O Hf O O O Hf O Hf O O O O O Hf O O O Hf O O O O Hf Hf O Hf Hf Hf O O O Hf O O O O O Hf O O Y O O Y O B Y O Y O O O Y O O B O Y", "tags": "01110100010100111001001000001100110001001010111011101010000110101111011111221112112122221122211211111212211122222222111112111212122112122221122211111111111111111111", "positions_angstrom": [[2.293, 9.936, 7.152], [6.946, 0.466, 10.625], [4.012, 0.048, 11.529], [2.299, 5.522, 10.721], [10.026, 10.475, 7.357], [9.898, 6.985, 12.012], [7.614, 9.796, 6.048], [3.198, 8.731, 6.557], [0.568, 2.601, 8.625], [3.029, 3.633, 13.142], [9.346, 1.275, 5.26], [4.676, 10.403, 16.019], [1.461, 1.271, 8.632], [9.196, 4.045, 5.391], [4.212, 1.444, 12.337], [7.024, 5.804, 9.56], [7.94, 8.573, 12.461], [6.15, 9.936, 8.204], [1.002, 10.329, 8.051], [6.846, 4.522, 12.205], [3.392, 6.002, 7.434], [3.493, 7.612, 7.71], [7.656, 5.996, 12.365], [0.441, 7.893, 5.757], [5.853, 1.203, 6.242], [0.282, 7.858, 7.399], [1.754, 5.787, 7.5], [6.083, 5.442, 6.699], [7.723, 7.21, 10.093], [4.432, 0.228, 9.988], [0.398, 6.431, 8.209], [9.341, 2.633, 6.181], [6.133, 5.109, 10.729], [3.726, 3.316, 10.592], [2.081, 8.043, 5.485], [0.166, 2.857, 7.083], [4.703, 9.292, 6.076], [2.89, 4.375, 9.718], [6.062, 10.117, 6.587], [10.09, 9.16, 5.176], [5.572, 3.569, 12.565], [6.029, 2.026, 8.703], [2.766, 5.022, 13.917], [9.2, 10.286, 5.952], [0.964, 9.466, 9.481], [1.546, 3.75, 9.119], [1.163, 9.245, 11.069], [9.614, 5.577, 7.613], [8.188, 3.546, 11.733], [4.133, 3.043, 12.119], [9.815, 2.639, 9.679], [6.267, 6.156, 8.142], [3.623, 6.295, 13.512], [4.55, 5.86, 6.232], [1.073, 8.254, 14.482], [10.116, 6.56, 5.245], [7.469, 5.895, 5.926], [5.995, 3.833, 6.703], [8.076, 2.392, 7.16], [5.938, 0.542, 9.393], [2.48, 10.049, 11.673], [9.087, 5.544, 6.037], [9.181, 3.899, 10.466], [3.85, 4.76, 8.403], [1.685, 7.712, 11.521], [10.4, 4.732, 11.262], [4.861, 9.521, 12.462], [0.834, 6.272, 11.105], [6.465, 2.39, 7.185], [8.263, 4.74, 9.448], [0.198, 6.736, 9.705], [8.284, 7.27, 11.608], [3.032, 1.977, 19.197], [9.738, 9.005, 18.004], [4.515, 0.752, 21.481], [8.007, 2.013, 23.06], [6.172, 5.146, 19.812], [9.902, 3.31, 17.488], [7.997, 5.744, 19.317], [6.253, 3.164, 23.489], [0.982, 10.016, 17.822], [9.76, 8.701, 13.768], [9.754, 4.599, 21.958], [2.766, 10.056, 19.814], [4.515, 6.001, 21.476], [9.76, 0.723, 23.434], [1.004, 0.757, 21.477], [4.509, 7.261, 23.057], [1.095, 2.168, 17.558], [1.062, 4.769, 17.613], [9.763, 8.414, 23.487], [8.011, 8.729, 21.674], [4.512, 8.728, 21.669], [6.284, 10.03, 19.916], [8.75, 10.508, 13.958], [4.508, 2.014, 23.06], [8.115, 4.448, 17.852], [4.37, 6.117, 19.378], [9.282, 9.119, 16.039], [7.416, 4.812, 15.868], [4.125, 5.286, 17.524], [1.005, 2.014, 23.059], [8.924, 1.94, 16.483], [1.004, 3.481, 21.668], [1.007, 7.264, 23.054], [5.053, 7.744, 18.409], [0.342, 7.323, 18.002], [8.085, 0.376, 15.751], [6.264, 0.723, 23.432], [4.507, 3.475, 21.665], [2.757, 5.972, 23.42], [9.76, 9.851, 21.961], [8.003, 6.007, 21.477], [2.756, 4.594, 21.955], [8.005, 3.48, 21.67], [0.999, 6.004, 21.474], [5.994, 3.39, 16.044], [2.788, 4.712, 19.766], [9.737, 10.029, 19.8], [1.136, 5.905, 19.3], [2.663, 7.226, 19.388], [2.758, 8.411, 23.486], [6.182, 9.71, 15.839], [7.886, 0.944, 19.4], [6.74, 6.631, 16.393], [6.258, 5.972, 23.433], [9.811, 5.025, 19.83], [6.258, 8.413, 23.491], [1.134, 0.939, 19.23], [6.263, 9.847, 21.963], [8.015, 0.756, 21.479], [4.661, 0.771, 19.429], [6.608, 8.29, 17.391], [6.256, 4.598, 21.96], [9.605, 2.086, 19.197], [9.755, 3.165, 23.487], [2.758, 0.722, 23.428], [8.009, 7.261, 23.061], [2.756, 3.163, 23.485], [9.269, 6.857, 14.563], [7.879, 10.152, 17.809], [1.01, 8.731, 21.663], [9.754, 5.973, 23.43], [2.761, 9.847, 21.96], [1.17, 5.315, 13.93], [8.136, 7.598, 18.589], [2.887, 3.352, 17.578], [3.547, 9.473, 15.419], [3.151, 4.696, 15.534], [2.794, 8.731, 17.808], [4.592, 1.519, 15.745], [3.418, 5.742, 16.434], [6.921, 0.024, 12.64], [2.794, 6.924, 16.362], [3.038, 8.331, 13.52], [4.461, 10.29, 17.644], [-0.019, 9.62, 12.06], [6.226, 1.964, 19.056], [9.486, 4.99, 13.416], [6.681, 1.508, 14.65], [9.508, 4.522, 15.733], [5.79, 2.217, 15.421], [7.365, 4.417, 13.943], [0.5, 6.454, 15.814]]}, "run_times": ["melt and quench of 2 cells with the learned potential PET-MAD, 64 runs (164 atoms): 1,966 to 5,581 s each on 4 vCPUs (AMD EPYC, Intel Xeon).", "r²SCAN relaxation, 127 runs (164 atoms): 121 to 955 s each on 16 vCPUs (AMD EPYC, Intel Xeon).", "HSE06 single point, 4 runs (164 atoms): 541 to 671 s each on 16 vCPUs (AMD EPYC)."]}